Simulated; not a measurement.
{"material": "amorphous Al₀.₆Y₀.₄O₁.₅ on GaAs", "family": "amorphous insulators on silicon, germanium and other cubic channels", "design": {"channel": "GaAs", "host": "Al", "guest": "Y", "share": 0.4, "nitrogen": 0}, "what": "one cell of amorphous Al₀.₆Y₀.₄O₁.₅", "formula": "Al26Y18O66", "method": "Quenched from the melt with the learned potential PET-MAD, which also gave the vibrations, and relaxed with its cell in r²SCAN (our DFT code). The gap with vibrations is from one snapshot, so its difference from the gap at rest is noisy. A gap is at Γ. It passes over one filled level for every 20 anions, and up to as many empty ones that are spread over fewer than ten atoms. The optical permittivity is from r²SCAN in VASP.", "check_against_measurements": {"summary": "This method failed its check, against internal photoemission from one group on 12 channels and photoemission from seven groups on silicon. Between channels, a change in the insulator's conduction edge over the channel's valence edge was 0.68 eV off (root mean square), where 0.5 was allowed and predicting no change gives 0.70. A change of insulator was 0.69 eV off for electrons, against 0.64, and 0.87 for holes, against 0.92. Without silica, both were about twice as far off as predicting no change. Against internal photoemission, the conduction edges of insulators other than silica lay 0.5 eV too low on silicon, on average, and 0.5 eV too high on germanium. Barriers for holes were 0.7 eV too high on average, and Al₂O₃'s and HfO₂'s on silicon 0.9 to 2.3 eV too high. Nine of the alloy channels weren't compared, SiGe among them. The channel's gap, which the barrier for electrons subtracts, is unchecked, as are the density, the permittivity and the bonds.", "properties": {}}, "caveats": ["By our own rule, a cell is partly crystallised if its cations' strongest Bragg peak is over half a perfect crystal's. Glassy ones have 0.15 to 0.4 of it, and some lie between.", "The hybrid's gaps of these glasses can miss those of real films by about 2 eV either way. Silica's is 9.9 eV against a measured 8.9 (Afanas'ev and Stesmans, 2000)."], "quench_ps": 13.8, "partly_crystallised": false, "density_g_cm3": 3.962, "optical_permittivity_zz": 3.186, "gap_ev": {"r2scan": 4.565, "hse06": 5.592, "dielectric_dependent_pbe0": 6.947, "dielectric_dependent_pbe0_with_vibrations": 6.558}, "cations": {"Al": {"anions_around": 4.346, "median_bond_angstrom": 1.78}, "Y": {"anions_around": 6.611, "median_bond_angstrom": 2.327}}, "largest_force_left_ev_angstrom": 0.051, "structure_from_learned_potential": {"lattice_angstrom": [[11.234, 0.0, 0.0], [0.0, 11.234, 0.0], [0.0, 0.0, 11.234]], "sites_fractional": [["Al", 0.1924, 0.4572, 0.2158], ["O", 0.6954, 0.8582, 0.7883], ["O", 0.4293, 0.0744, 0.9508], ["Y", 0.1031, 0.2986, 0.4541], ["O", 0.1639, 0.5429, 0.7417], ["Y", 0.5878, 0.6887, 0.7397], ["O", 0.0577, 0.3498, 0.6511], ["O", 0.79, 0.636, 0.3951], ["Y", 0.9782, 0.5668, 0.6642], ["O", 0.5749, 0.8186, 0.0924], ["O", 0.7965, 0.6648, 0.6835], ["O", 0.408, 0.6032, 0.6805], ["O", 0.9135, 0.017, 0.6617], ["Y", 0.6583, 0.2498, 0.502], ["O", 0.8197, 0.8377, 0.4847], ["Al", 0.8434, 0.7844, 0.3348], ["Y", 0.9326, 0.3147, 0.8095], ["Y", 0.3452, 0.1308, 0.3542], ["Y", 0.7659, 0.0426, 0.7867], ["O", 0.5863, 0.4846, 0.7733], ["Al", 0.4137, 0.4455, 0.0491], ["O", 0.4804, 0.1169, 0.517], ["O", 0.0695, 0.3612, 0.2076], ["Y", 0.8935, 0.435, 0.2916], ["O", 0.1391, 0.1425, 0.3225], ["Al", 0.3672, 0.8701, 0.2205], ["O", 0.9943, 0.7784, 0.2946], ["Al", 0.18, 0.3816, 0.7451], ["O", 0.1925, 0.9402, 0.8839], ["Y", 0.7824, 0.5288, 0.0193], ["O", 0.4419, 0.7386, 0.2608], ["O", 0.9365, 0.5107, 0.8639], ["Y", 0.0908, 0.9571, 0.3486], ["Al", 0.3903, 0.7278, 0.9825], ["Al", 0.3926, 0.2249, 0.6088], ["O", 0.5661, 0.9063, 0.3981], ["Al", 0.8418, 0.9878, 0.5288], ["Al", 0.86, 0.1506, 0.3092], ["O", 0.7076, 0.9899, 0.9991], ["O", 0.7403, 0.7061, 0.9342], ["O", 0.7528, 0.3576, 0.1522], ["O", 0.6174, 0.2018, 0.832], ["Al", 0.7592, 0.7055, 0.5384], ["O", 0.502, 0.5469, 0.392], ["O", 0.7006, 0.4042, 0.3693], ["Al", 0.1271, 0.6069, 0.4152], ["Al", 0.4546, 0.4517, 0.6922], ["O", 0.7739, 0.3106, 0.6702], ["O", 0.4758, 0.8824, 0.6281], ["O", 0.8866, 0.1521, 0.9012], ["Al", 0.5558, 0.9818, 0.5351], ["Al", 0.6181, 0.3015, 0.2391], ["O", 0.3081, 0.1962, 0.1569], ["Al", 0.0329, 0.682, 0.1781], ["O", 0.1213, 0.3501, 0.8864], ["O", 0.05, 0.6884, 0.531], ["Al", 0.5457, 0.6809, 0.1577], ["O", 0.2824, 0.9206, 0.3409], ["O", 0.2758, 0.4177, 0.3413], ["O", 0.7577, 0.3696, 0.9092], ["O", 0.3867, 0.1394, 0.7404], ["Y", 0.7417, 0.209, 0.023], ["Al", 0.431, 0.4214, 0.3287], ["O", 0.0958, 0.9802, 0.1192], ["O", 0.6097, 0.684, 0.5479], ["O", 0.3252, 0.3633, 0.7004], ["Y", 0.8983, 0.9505, 0.0649], ["O", 0.5755, 0.1842, 0.1298], ["Al", 0.1733, 0.7852, 0.5504], ["Al", 0.8405, 0.7651, 0.8169], ["O", 0.2761, 0.665, 0.8996], ["O", 0.9149, 0.2703, 0.3889], ["O", 0.6692, 0.6003, 0.2002], ["O", 0.7027, 0.1594, 0.3187], ["O", 0.4863, 0.8042, 0.8806], ["Al", 0.6678, 0.3476, 0.7798], ["O", 0.8949, 0.1289, 0.1568], ["Al", 0.168, 0.8759, 0.0241], ["Al", 0.6537, 0.551, 0.3496], ["O", 0.4407, 0.0069, 0.199], ["Al", 0.4614, 0.2028, 0.8653], ["O", 0.9068, 0.0289, 0.3943], ["Al", 0.4322, 0.1265, 0.0958], ["O", 0.2595, 0.4745, 0.0773], ["O", 0.1442, 0.6038, 0.2563], ["O", 0.1124, 0.925, 0.5397], ["O", 0.2399, 0.7947, 0.6913], ["Y", 0.1103, 0.5497, 0.9458], ["O", 0.4993, 0.2815, 0.3565], ["O", 0.4688, 0.6034, 0.0394], ["Y", 0.1173, 0.1868, 0.1344], ["O", 0.5192, 0.3308, 0.6127], ["O", 0.6995, 0.0457, 0.5733], ["O", 0.4942, 0.4141, 0.1816], ["O", 0.9033, 0.9033, 0.8787], ["Y", 0.0561, 0.9108, 0.7456], ["O", 0.034, 0.4829, 0.4353], ["O", 0.4372, 0.338, 0.9391], ["Al", 0.6416, 0.8463, 0.9517], ["O", 0.7915, 0.8681, 0.2163], ["O", 0.3096, 0.828, 0.0783], ["Al", 0.2752, 0.653, 0.7457], ["O", 0.2713, 0.2201, 0.5116], ["O", 0.0738, 0.749, 0.0447], ["O", 0.9928, 0.7311, 0.7713], ["Y", 0.6318, 0.9813, 0.227], ["O", 0.2579, 0.6859, 0.4627], ["Y", 0.3718, 0.9503, 0.7903], ["Y", 0.4485, 0.7391, 0.457], ["O", 0.9355, 0.5682, 0.1335]]}, "structure_after_r2scan": {"lattice_angstrom": [[11.279, -0.15, 0.016], [-0.15, 11.11, -0.253], [0.016, -0.253, 11.238]], "sites_fractional": [["Al", 0.1881, 0.4581, 0.2141], ["O", 0.7021, 0.8544, 0.7892], ["O", 0.4317, 0.0714, 0.9523], ["Y", 0.1029, 0.3023, 0.4509], ["O", 0.1694, 0.5452, 0.7339], ["Y", 0.5943, 0.6937, 0.7227], ["O", 0.0559, 0.3468, 0.6456], ["O", 0.8201, 0.612, 0.4048], ["Y", 0.9886, 0.5705, 0.6559], ["O", 0.5631, 0.8126, 0.0872], ["O", 0.8042, 0.6686, 0.6804], ["O", 0.4158, 0.6017, 0.6702], ["O", 0.9038, 0.995, 0.6554], ["Y", 0.6568, 0.2482, 0.5007], ["O", 0.8033, 0.8343, 0.4619], ["Al", 0.8125, 0.7602, 0.3091], ["Y", 0.9296, 0.3196, 0.8025], ["Y", 0.3358, 0.1265, 0.356], ["Y", 0.7658, 0.0419, 0.7842], ["O", 0.5927, 0.4926, 0.7739], ["Al", 0.417, 0.446, 0.0532], ["O", 0.4718, 0.1105, 0.5179], ["O", 0.0635, 0.362, 0.2022], ["Y", 0.8861, 0.4412, 0.2941], ["O", 0.1318, 0.1395, 0.3237], ["Al", 0.3593, 0.8677, 0.2221], ["O", 0.9718, 0.784, 0.2805], ["Al", 0.1802, 0.381, 0.7359], ["O", 0.1955, 0.9382, 0.8884], ["Y", 0.7943, 0.5339, 0.0], ["O", 0.4262, 0.7345, 0.2607], ["O", 0.9416, 0.5172, 0.8645], ["Y", 0.0782, 0.9526, 0.3571], ["Al", 0.4102, 0.7291, 0.9883], ["Al", 0.3893, 0.2197, 0.6142], ["O", 0.5571, 0.9036, 0.3924], ["Al", 0.8299, 0.9822, 0.5209], ["Al", 0.859, 0.1535, 0.3107], ["O", 0.7063, 0.9914, 0.0012], ["O", 0.755, 0.7172, 0.9417], ["O", 0.7477, 0.3659, 0.153], ["O", 0.617, 0.1957, 0.83], ["Al", 0.7834, 0.7011, 0.5328], ["O", 0.4895, 0.5404, 0.3993], ["O", 0.6889, 0.4064, 0.3725], ["Al", 0.127, 0.6141, 0.4176], ["Al", 0.4587, 0.4517, 0.6977], ["O", 0.7717, 0.3093, 0.6651], ["O", 0.4896, 0.8692, 0.6259], ["O", 0.8843, 0.1604, 0.8941], ["Al", 0.5517, 0.9795, 0.5319], ["Al", 0.6143, 0.309, 0.2409], ["O", 0.3043, 0.192, 0.1575], ["Al", 0.0289, 0.6813, 0.1772], ["O", 0.1217, 0.3545, 0.8763], ["O", 0.0516, 0.7077, 0.5277], ["Al", 0.5453, 0.6848, 0.1734], ["O", 0.2675, 0.9213, 0.3352], ["O", 0.2677, 0.4128, 0.3368], ["O", 0.7554, 0.3688, 0.9028], ["O", 0.3828, 0.1335, 0.743], ["Y", 0.7413, 0.2113, 0.0221], ["Al", 0.4225, 0.4141, 0.329], ["O", 0.0906, 0.9724, 0.1191], ["O", 0.6312, 0.6619, 0.5245], ["O", 0.3276, 0.3638, 0.7031], ["Y", 0.894, 0.945, 0.0711], ["O", 0.574, 0.1854, 0.1303], ["Al", 0.1836, 0.7974, 0.553], ["Al", 0.8482, 0.7704, 0.8166], ["O", 0.2982, 0.6577, 0.8964], ["O", 0.9117, 0.2801, 0.3896], ["O", 0.6691, 0.6545, 0.2603], ["O", 0.7023, 0.1598, 0.3185], ["O", 0.4963, 0.8014, 0.8753], ["Al", 0.662, 0.3444, 0.7735], ["O", 0.8947, 0.1302, 0.1576], ["Al", 0.1696, 0.87, 0.024], ["Al", 0.648, 0.5584, 0.3893], ["O", 0.4363, 0.0061, 0.2018], ["Al", 0.4628, 0.1988, 0.8675], ["O", 0.9038, 0.0379, 0.3992], ["Al", 0.4299, 0.1237, 0.0998], ["O", 0.2632, 0.4763, 0.0799], ["O", 0.1352, 0.6054, 0.2592], ["O", 0.1299, 0.9402, 0.549], ["O", 0.249, 0.7956, 0.6943], ["Y", 0.1275, 0.5491, 0.941], ["O", 0.4919, 0.2769, 0.3559], ["O", 0.4811, 0.5993, 0.0471], ["Y", 0.1132, 0.1792, 0.1382], ["O", 0.5254, 0.3216, 0.6303], ["O", 0.6942, 0.0471, 0.5703], ["O", 0.4939, 0.4157, 0.1859], ["O", 0.9092, 0.9116, 0.8807], ["Y", 0.0582, 0.9198, 0.747], ["O", 0.0419, 0.4883, 0.4505], ["O", 0.4418, 0.339, 0.9385], ["Al", 0.6446, 0.8447, 0.952], ["O", 0.7777, 0.8707, 0.2084], ["O", 0.3117, 0.827, 0.0746], ["Al", 0.2866, 0.6533, 0.7418], ["O", 0.2694, 0.2242, 0.5153], ["O", 0.0828, 0.7339, 0.0427], ["O", 0.9994, 0.7367, 0.7703], ["Y", 0.627, 0.9863, 0.2256], ["O", 0.261, 0.6905, 0.4646], ["Y", 0.3731, 0.9439, 0.795], ["Y", 0.452, 0.7316, 0.4552], ["O", 0.9208, 0.5715, 0.1409]]}, "run_times": ["r²SCAN and HSE06 on the channel's crystal in our DFT code (8 atoms): 46 s on 16 vCPUs (Intel Xeon).", "melt, quench and vibrations of the glass with PET-MAD, 6 runs (110 atoms): 780 to 2,327 s each on 4 vCPUs (AMD EPYC, Intel Xeon).", "r²SCAN relaxation of the glass in our DFT code, 6 runs (110 atoms): 88 to 298 s each on 16 vCPUs (AMD EPYC, Intel Xeon).", "levels of the glass in our DFT code, once with HSE06 and twice with dielectric-dependent PBE0, 6 runs (110 atoms): 151 to 569 s each on 16 vCPUs (AMD EPYC).", "melt and quench of the insulator on the channel with PET-MAD, 10 runs (245 atoms): 569 to 1,278 s each on 16 vCPUs (AMD EPYC, Intel Xeon).", "r²SCAN relaxation of the stack in our DFT code, 10 runs (245 atoms): 190 to 806 s each on 16 vCPUs (AMD EPYC, Intel Xeon)."]}